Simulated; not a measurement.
{"formula": "MoIr5", "space_group": "Cmmm", "property": "plasma frequency and Fermi velocity", "method": {"name": "r²SCAN", "program": "The DFT code and BoltzTraP2 26.3.1", "known_error": "In our tests on 28 metals, its plasma frequencies missed the measured ones by 13% in the median and were mostly too high, most of all in the magnets Fe and FeSn, at 1.7 and 2.6 times the measured."}, "notes": ["BoltzTraP2 interpolated the bands from 2508 irreducible k-points. The sums over the Fermi surface are at 300 K, without spin–orbit coupling. The plasma frequency is Drude's, unscreened. All electrons are taken to have one mean free path λ, which isn't calculated. Correlations that make electrons heavier are left out."], "values": {"plasma_frequency_eV": 6.03, "rms_fermi_velocity_1e5_m_per_s": 5.49, "resistivity_times_mean_free_path_1e-16_ohm_m2": 8.15, "lowest_plasma_frequency_eV": 4.85, "highest_plasma_frequency_eV": 6.99, "resistivity_times_mean_free_path_along_best_axis_1e-16_ohm_m2": 6.41, "resistivity_times_mean_free_path_along_worst_axis_1e-16_ohm_m2": 11.8}, "structure": {"cell": {"a": 3.859, "b": 11.534, "c": 3.874}, "sites": [["Mo", "2a", 0, 0, 0], ["Ir", "2c", 0.5, 0, 0.5], ["Ir", "4i", 0, 0.3395, 0], ["Ir", "4j", 0, 0.1659, 0.5]], "relaxed_in": "r²SCAN", "starting_structure": "a calculated one from the Alexandria database"}, "ground_state": {"method": "r²SCAN", "program": "dft", "energy_above_hull_meV_per_atom": 17, "magnetic_order": "none"}, "notes_on_the_results": {"notes": ["The plasma frequency is 6.99 eV along c, 6.06 along a and 4.85 along b, with a root mean square of 6.03. On their own k-mesh, these sums have 0.66 states per eV and atom at the Fermi level.", "The resistivity times λ is 6.41 × 10⁻¹⁶ Ω m² along c, 7.84 along a and 11.8 along b, with a harmonic mean of 8.15."]}, "run_times": {"this_property": ["r²SCAN single point with band energies, 5 runs (6 atoms, 480 k-points): from 16 s (bands at 149 k-points) to 23 s (bands at 320 k-points) on 4 vCPUs (AMD EPYC), summing to 1.7 min.", "r²SCAN single point with band energies, 3 runs (6 atoms, 480 k-points): from 12 s (bands at 1,254 k-points) to 14 s (bands at 961 k-points) on 16 vCPUs (AMD EPYC), summing to 39 s.", "BoltzTraP2, band interpolation and Boltzmann transport, 4 runs (6 atoms, 9 bands): from 8 s (149 irreducible k-points) to 38 s (2,508 irreducible k-points) on 4 vCPUs (AMD EPYC), summing to 66 s.", "Together these used 22 vCPU-minutes."]}}